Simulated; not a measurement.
{"formula": "Sc2Si9B36C", "space_group": "Cm", "property": "spin–orbit splittings at the band edges", "method": {"name": "r²SCAN with spin–orbit coupling", "program": "dft", "known_error": "In our tests on 11 semiconductors with no atom heavier than tellurium, r²SCAN's split-off energies were typically 5% under the measured ones (in Carrier and Wei, arXiv:cond-mat/0403409), while its gaps are usually too narrow, and its spin splittings have had only one test against measurement (Sakano et al., arXiv:1205.3005)."}, "notes": ["The bands, and so the gap, were made self-consistent with spin–orbit coupling, with no atom moved.", "Coordinates of k are in the reciprocal axes of the conventional cell.", "The remaining notes are on the crystal's structure and ground state.", "In an intermetallic compound, boride, carbide or silicide of a transition metal, the gap in r²SCAN can be too wide as well as too narrow."], "values": {"r²SCAN_gap_without_the_coupling_eV": 0.82, "r²SCAN_gap_with_the_coupling_eV": 0.82, "valence_top_at": "zone-boundary point k = (0, 0, 0.5)", "conduction_bottom_at": "Γ", "valence_spin_splitting_meV": 0, "valence_spin_splitting_coefficient_α_eV_Å": "under 0.05", "conduction_spin_splitting_meV": 0, "conduction_spin_splitting_coefficient_α_eV_Å": "under 0.05"}, "structure": {"cell": {"a": 12.399, "b": 10.061, "c": 7.943, "beta": 105.45}, "sites": [["Sc", "4b", 0.0019, 0.2509, -0.0027], ["Si", "2a", 0.0119, 0, 0.8411], ["Si", "2a", 0.1763, 0, 0.0739], ["Si", "2a", 0.3184, 0, 0.9287], ["Si", "2a", 0.4858, 0, 0.1551], ["Si", "2a", 0.7946, 0, 0.4569], ["Si", "4b", 0.2093, 0.1948, 0.2438], ["Si", "4b", 0.2911, 0.1936, 0.7571], ["B", "2a", 0.6235, 0, 0.0542], ["B", "2a", 0.7326, 0, 0.7739], ["B", "2a", 0.755, 0, 0.2043], ["B", "2a", 0.8715, 0, 0.9352], ["B", "4b", 0.0143, 0.157, 0.6777], ["B", "4b", 0.0385, 0.0865, 0.4805], ["B", "4b", 0.0528, 0.3248, 0.7011], ["B", "4b", 0.0925, 0.2211, 0.3774], ["B", "4b", 0.1029, 0.3708, 0.5168], ["B", "4b", 0.1326, 0.2069, 0.6082], ["B", "4b", 0.138, 0.4097, 0.8716], ["B", "4b", 0.2133, 0.3548, 0.0799], ["B", "4b", 0.2834, 0.3563, 0.9104], ["B", "4b", 0.3584, 0.4094, 0.1245], ["B", "4b", 0.3694, 0.1999, 0.3924], ["B", "4b", 0.4013, 0.3545, 0.4944], ["B", "4b", 0.4098, 0.214, 0.6261], ["B", "4b", 0.4469, 0.3213, 0.3013], ["B", "4b", 0.4616, 0.0837, 0.5226], ["B", "4b", 0.4893, 0.1516, 0.3264], ["C", "2a", 0.6826, 0, 0.5656]], "relaxed_in": "r²SCAN", "starting_structure": "a guess, made by putting other elements into another crystal's structure, and relaxing or resizing it with learned potentials"}, "ground_state": {"method": "r²SCAN", "program": "dft", "energy_above_hull_meV_per_atom": 0, "magnetic_order": "none"}, "notes_on_the_results": {"notes": ["Without the coupling, neither edge is a threefold level that lies clear of the other bands, so no split-off energy is given.", "Spins at the valence edge: the band's two branches lie within 1 meV of each other. Near the zone-boundary point k = (0, 0, 0.5) they have no splitting that is linear in k, or one with a coefficient under 0.05 eV Å.", "Spins at the conduction edge: the band's two branches lie within 1 meV of each other. Near Γ they have no splitting that is linear in k, or one with a coefficient under 0.05 eV Å."]}, "run_times": {"this_property": ["r²SCAN+SOC single point with band energies (48 atoms, 45 k-points, with a search for the band edges over many further k-points): 2.0 min on 16 vCPUs (AMD EPYC)."]}}